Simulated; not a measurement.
{"formula": "La2ZnAl3", "space_group": "P6_3/mmc", "property": "plasma frequency and Fermi velocity", "method": {"name": "r²SCAN", "program": "The DFT code and BoltzTraP2 26.3.1", "known_error": "In our tests on 28 metals, its plasma frequencies missed the measured ones by 13% in the median and were mostly too high, most of all in the magnets Fe and FeSn, at 1.7 and 2.6 times the measured."}, "notes": ["BoltzTraP2 interpolated the bands from 448 irreducible k-points. The sums over the Fermi surface are at 300 K, without spin–orbit coupling. The plasma frequency is Drude's, unscreened. All electrons are taken to have one mean free path λ, which isn't calculated. Correlations that make electrons heavier are left out."], "values": {"plasma_frequency_eV": 3.41, "rms_fermi_velocity_1e5_m_per_s": 4.97, "resistivity_times_mean_free_path_1e-16_ohm_m2": 22.0, "lowest_plasma_frequency_eV": 2.98, "highest_plasma_frequency_eV": 4.14, "resistivity_times_mean_free_path_along_best_axis_1e-16_ohm_m2": 15.0, "resistivity_times_mean_free_path_along_worst_axis_1e-16_ohm_m2": 28.7}, "structure": {"cell": {"a": 5.801, "c": 9.068}, "sites": [["La", "4f", "1/3", "2/3", 0.0789], ["Zn", "2a", 0, 0, 0], ["Al", "6h", 0.83, 0.66, 0.25]], "relaxed_in": "r²SCAN", "starting_structure": "a calculated one from the Alexandria database"}, "ground_state": {"method": "r²SCAN", "program": "dft", "energy_above_hull_meV_per_atom": 34, "magnetic_order": "none"}, "notes_on_the_results": {"notes": ["The plasma frequency is 2.98 eV in the ab plane and 4.14 along c, with a root mean square of 3.41. On their own k-mesh, these sums have 0.40 states per eV and atom at the Fermi level.", "The resistivity times λ is 28.7 × 10⁻¹⁶ Ω m² in the ab plane and 15.0 along c, with a harmonic mean of 22.0."]}, "run_times": {"this_property": ["r²SCAN single point with band energies (12 atoms, 245 k-points, bands at 30 k-points): 24 s on 4 vCPUs (Intel Xeon).", "r²SCAN single point with band energies, 6 runs (12 atoms, 245 k-points): from 8 s (bands at 95 k-points) to 27 s (bands at 448 k-points) on 16 vCPUs, summing to 1.7 min.", "BoltzTraP2, band interpolation and Boltzmann transport, 4 runs (12 atoms, 6 bands): from 3 s (30 irreducible k-points) to 6 s (448 irreducible k-points) on 4 vCPUs (AMD EPYC), summing to 17 s.", "Together these used 30 vCPU-minutes."]}}